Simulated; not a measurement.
{"formula": "La14AlBi", "space_group": "P4/mmm", "property": "relaxed structure and formation energy", "method": {"name": "r²SCAN", "program": "dft", "known_error": "On alloys and other crystals with few anions or none in our tests, it missed measured formation enthalpies by 0.05 eV per atom and volumes by 1.5% on average. Its competing phases and elements may have used any of our builds. Put on one zero, their energies agreed within 0.13 meV per atom in nine of ten, but about one magnetic run in fifty ended in another state."}, "notes": ["The values with spin–orbit coupling rest on a further run, with no atom moved and the spins started along c. All the others leave it out.", "The hull is built from a list of measured and predicted phases of these elements, in the same method. Most of those were relaxed by a learned potential and then loosely by DFT, which in a few left the potential's cell as it was.", "Without spin–orbit coupling, which lowers free atoms of Tl, Pb, Bi and Po, the cohesive energy is too high.", "The states at the Fermi level are averaged over about 0.1 eV.", "A label such as La1 counts that element's sites, in the structure's order.", "The formation energy is relative to double hcp La, fcc Al and rhombohedral Bi.", "Our list of phases has no other structure of this formula, so none was compared."], "caution": "Some of these results are doubtful; see the notes after them.", "structure": {"cell": {"a": 7.283, "c": 10.471}, "sites": [["La", "1a", 0, 0, 0], ["La", "1c", 0.5, 0.5, 0], ["La", "2e", 0, 0.5, 0.5], ["La", "2f", 0, 0.5, 0], ["La", "8r", 0.2444, 0.2444, 0.2604], ["Al", "1b", 0, 0, 0.5], ["Bi", "1d", 0.5, 0.5, 0.5]], "relaxed_in": "r²SCAN", "before_relaxation": {"source": "a calculated one from the Alexandria database", "space_group": "P4/mmm", "cell": {"a": 7.217, "c": 10.466}, "sites": [["La", "1a", 0, 0, 0], ["La", "1c", 0.5, 0.5, 0], ["La", "2e", 0, 0.5, 0.5], ["La", "2f", 0, 0.5, 0], ["La", "8r", 0.245, 0.245, 0.2604], ["Al", "1b", 0, 0, 0.5], ["Bi", "1d", 0.5, 0.5, 0.5]]}}, "values": {"formation_energy_eV_per_atom": -0.194, "energy_above_hull_meV_per_atom": 43, "cohesive_energy_eV_per_atom": 4.0, "band_gap_eV": 0.0, "states_at_fermi_level_per_eV_per_atom": 0.92, "unenhanced_sommerfeld_coefficient_mJ_per_K2_per_mol_of_atoms": 2.17, "density_g_per_cm3": 6.52, "volume_Å3_per_atom": 34.71, "magnetic_order": "antiferromagnetic", "kind_of_order_is_decided_in_this_method": true, "net_moment_μB_per_formula_unit": 0.0, "formation_energy_with_spin_orbit_eV_per_atom": -0.187, "band_gap_with_spin_orbit_eV": 0.0, "states_at_fermi_level_with_spin_orbit_per_eV_per_atom": 0.92, "dimensions_of_bonding": 3, "is_polar": false, "nearest_neighbours_Å": {"La–Al": 3.55, "La–La": 3.56, "La–Bi": 3.64}, "neighbours": {"La1": "12 La (4 at 3.64 and 8 at 3.71 Å) [cuboctahedron]", "La2": "12 La (4 at 3.64 and 8 at 3.79 Å) [cuboctahedron]", "La3": "8 La at 3.60 Å, 2 Al at 3.64 Å and 2 Bi at 3.64 Å [cuboctahedron]", "La4": "12 La (4 at 3.64 and 8 at 3.75 Å) [cuboctahedron]", "La5": "1 Al at 3.55 Å, 10 La at 3.56 to 3.79 Å and 1 Bi at 3.64 Å [cuboctahedron]", "Al": "12 La (8 at 3.55 and 4 at 3.64 Å) [cuboctahedron]", "Bi": "12 La at 3.64 Å [cuboctahedron]"}, "lowest_mixture_of_other_formulas": [{"formula": "La", "share_of_atoms": 0.562}, {"formula": "La3Al", "space_group": "P6_3/mmc", "share_of_atoms": 0.25, "formation_energy_eV_per_atom": -0.259, "structure_is_from": "the Materials Project"}, {"formula": "La2Bi", "space_group": "I4/mmm", "share_of_atoms": 0.188, "formation_energy_eV_per_atom": -0.917, "structure_is_from": "the Materials Project"}], "energy_above_that_mixture_meV_per_atom": 43}, "notes_on_the_results": {"notes": ["DFT reaches this structure both by itself and after a learned potential has taken the relaxation's first steps. No distortion of lower symmetry was looked for, except any that an order of spins or orbitals brings, so the crystal may be unstable against one.", "Only some starts reach its moments, and DFT often gives such a metal moments that the real one lacks, so this one's may not be real."]}, "run_times": {"relaxation_and_ground_state": ["The learned potential PET-MAD, first guess at the structure, which DFT may not use (16 atoms): 14 s on 4 vCPUs (AMD EPYC).", "r²SCAN single point, 14 runs (16 atoms): from 19 s (64 k-points, light settings) to 79 s (36 k-points, spin-polarised) on 4 vCPUs (AMD EPYC), summing to 14 min.", "r²SCAN single point, 10 runs: from 25 s (16 atoms, 64 k-points, spin-polarised, light settings) to 5.6 min (32 atoms, 196 k-points, spin-polarised) on 16 vCPUs, summing to 12 min.", "r²SCAN relaxation, 5 runs: from 19 s (16 atoms, 72 k-points, 5 steps) to 2.6 min (32 atoms, 36 k-points, spin-polarised, 5 steps) on 16 vCPUs, summing to 5.3 min.", "r²SCAN single point with band energies (32 atoms, 196 k-points, bands at 42 k-points, spin-polarised): 7.2 min on 16 vCPUs (Intel Xeon).", "r²SCAN single point with density of states (32 atoms, 16 k-points, 128-point k-mesh for the density of states, spin-polarised): 2.1 min on 16 vCPUs (Intel Xeon).", "r²SCAN+SOC single point with density of states (32 atoms, 16 k-points, 128-point k-mesh for the density of states): 8.6 min on 16 vCPUs (AMD EPYC).", "Together these used 10 vCPU-hours."]}}